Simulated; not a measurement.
{"formula": "CaFeTeO6", "space_group": "P-31c", "property": "lattice thermal conductivity", "of": {"temperature_K": 600}, "method": {"name": "the phonons' Boltzmann equation by relaxation times, with three-phonon and isotope scattering but none by spins, and wave-like tunnelling between branches, on forces from r²SCAN+U", "program": "The DFT code and phono3py 4.13, with our own scripts for the force constants", "known_error": "In our tests near 300 K, some in PBEsol, crystals that were too anharmonic for this method or had imaginary modes came out at 0.3 to 4 times the measured value."}, "notes": ["The crystal is taken as perfectly ordered, and any mixing of its elements on one kind of site, as in a solid solution, would usually lower the conductivity, and greatly if their masses differ widely.", "The values leave out spin–orbit coupling.", "The remaining notes are on the crystal's structure and ground state.", "In our tests on oxides, the gap in r²SCAN with a U missed measured ones by 0.5 eV on average, and was about as often too wide as too narrow.", "r²SCAN+U can choose the wrong magnetic order, or give one to a crystal that really has none."], "caution": "Some of these results are doubtful; see the notes after them.", "structure": {"cell": {"a": 5.108, "c": 10.097}, "sites": [["Ca", "2b", 0, 0, 0], ["Fe", "2c", "1/3", "2/3", 0.25], ["Te", "2d", "2/3", "1/3", 0.25], ["O", "12i", -0.0032, 0.3707, 0.1438]], "relaxed_in": "r²SCAN+U (U = 2.5 eV on Fe)", "starting_structure": "a calculated one from the Alexandria database"}, "values": {"conductivity_W_per_m_K": null}, "ground_state": {"method": "r²SCAN+U", "program": "dft", "energy_above_hull_meV_per_atom": 34, "magnetic_order": "ferromagnetic", "kind_of_order_is_decided_in_this_method": false}, "notes_on_the_results": {"notes": ["The conductivity isn't settled, since the fitted force constants give imaginary phonons, among them one of 250i cm⁻¹ at Γ, with 89% of its kinetic energy on O. That may be the fit's error or a real instability.", "With the imaginary modes simply left out, phono3py gives 3.3 W/(m K) at 600 K, as a mean over directions, with principal values from 1.3 to 4.2. That is by relaxation times and tunnelling, and without four-phonon scattering. It may be far off, and counts as no value. In our test in DFT, five real crystals with modes of up to 110i cm⁻¹ came out at 0.3 to 1.9 times their measured conductivities.", "The forces are those of the ferromagnetic state that was calculated, at 0 K. Its spins or orbitals then have less symmetry than the crystal, so the fit averages the force constants over their domains, and misses the harmonic forces by 6.3%. Heat that the spins carry is left out, and so is their scattering of phonons. That scattering would lower the lattice's part, above all where the spins are disordered. In our test at 300 K, MnF₂, MnO and MnTe, and NiO and Fe₂O₃ with a U, came out at 0.7 to 1.4 times their measured conductivities, but Cr₂O₃ at 3.4 times.", "A separate calculation of its harmonic spectrum, by frozen waves, found no imaginary mode at its own wavevectors.", "The remaining notes are on the crystal's structure and ground state.", "The magnetic order is undecided, since the lowest states are too close to rank with confidence.", "The gap depends on the order: in r²SCAN+U and on the same k-points, another state, with opposed spins and no net moment, has a gap that is 0.14 eV wider.", "A distortion to a lower symmetry strains the crystal by up to 2.5% and shifts atoms by up to 0.07 Å, which is averaged out in the structure that is given."]}, "run_times": {"this_property": ["Drawing of randomly displaced supercells: 2 s on 4 vCPUs (AMD EPYC).", "r²SCAN+U single point, 82 runs (spin-polarised): from 36 s (54 atoms, 3×3×3 k-mesh) to 7.4 min (90 atoms, 30 k-points) on 16 vCPUs, summing to 3.2 h.", "PBEsol+U single point, 12 runs (18 atoms, spin-polarised): from 7 s (24 k-points, light settings) to 27 s (42 k-points) on 4 vCPUs, summing to 3.3 min.", "PBEsol+U single point, 2 runs (18 atoms, 192 k-points, spin-polarised): 19 to 20 s each on 16 vCPUs.", "PBEsol+U search for the lowest filling of the orbitals, 2 runs (18 atoms, 12 k-points, spin-polarised, light settings): 5 to 23 s each on 4 vCPUs.", "PBEsol+U relaxation (18 atoms, 108 k-points, spin-polarised, 9 steps): 28 s on 16 vCPUs (Intel Xeon).", "PBEsol+U single point with band energies, 2 runs (18 atoms, 192 k-points, spin-polarised): 20 s (bands at 10 k-points) and 42 s (bands at 150 k-points) on 16 vCPUs (Intel Xeon).", "PBEsol+U DFPT permittivity and Born charges with their ground state (18 atoms, 192 k-points, further k-points of its own for the field's response, spin-polarised): 89 s on 16 vCPUs (AMD EPYC).", "phono3py, harmonic phonons, after a fit of force constants to given forces (18 atoms, 405 q-points): 55 s on 16 vCPUs (AMD EPYC).", "phono3py, phonon Boltzmann transport by relaxation times with three-phonon scattering, after a fit of force constants to given forces (18 atoms, 405 q-points): 4.4 min on 16 vCPUs (AMD EPYC).", "Together these used 54 vCPU-hours."]}}